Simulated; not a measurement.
{"formula": "ScCoZn", "space_group": "Pnma", "property": "Bader charges", "method": {"name": "r²SCAN, with Bader's analysis of the density", "program": "our DFT code", "known_error": "In our tests on over 100 crystals, our DFT code's and VASP's mean charges of an element differed by 0.01 e in the median, and by about 0.3 e at most, in perchlorates, where our DFT code's match a calculation with all the electrons."}, "notes": ["A Bader charge is not an oxidation state: in a salt it's usually smaller, and in an alloy it also counts how the atoms share the space.", "Our own script averages the atoms' charges, and gives any maximum of the density on a bond between two like atoms of a non-metal or metalloid to those atoms.", "Electrons between the atoms, as in an electride, count as an atom's unless the density has a maximum there.", "The remaining notes are on the crystal's structure and ground state.", "r²SCAN puts the magnetic metals Cr, Fe and Co too low in energy beside many of their compounds, so one that has been made can seem unstable, most of all where that element is among its competing phases.", "r²SCAN can give a metal moments that are too large, or that the real one lacks, and can choose the wrong order."], "structure": {"cell": {"a": 6.532, "b": 3.59, "c": 7.905}, "sites": [["Sc", "4c", 0.0428, 0.25, 0.1757], ["Co", "4c", 0.2519, 0.25, 0.8676], ["Zn", "4c", 0.1343, 0.25, 0.5609]], "relaxed_in": "r²SCAN", "starting_structure": "a calculated one from the Alexandria database"}, "values": {"mean_charges_e": {"Sc": 1.49, "Co": -1.1, "Zn": -0.4}, "mean_basin_volumes_Å3": {"Sc": 11.3, "Co": 18.7, "Zn": 16.3}}, "ground_state": {"method": "r²SCAN", "program": "our DFT code", "energy_above_hull_meV_per_atom": 121, "magnetic_order": "antiferromagnetic"}, "run_times": {"this_property": ["Our DFT code, r²SCAN single point with Bader charges (12 atoms, 480 k-points, spin-polarised): 1.7 min on 16 vCPUs (Intel Xeon)."]}}